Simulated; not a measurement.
{"formula": "La3Si3Cl2", "space_group": "C2/m", "property": "Seebeck coefficient against doping and temperature", "of": {"carriers": "electrons"}, "method": {"name": "Boltzmann equation at a constant relaxation time, on r²SCAN's bands with spin–orbit coupling and without rVV10", "program": "The DFT code and BoltzTraP2 26.3.1", "known_error": "In our tests on six undoped semimetals at 300 K, it had the wrong sign in four, and missed the measured coefficients by 9 to 177 μV/K. In later tests with the DFT code on ScAs and WSi₂, whose bands overlap by over 1 eV, it had the right signs, and missed their small coefficients by up to 7 μV/K. Our only test on a doped crystal whose bands overlap by over 0.1 eV in r²SCAN was Cu₃SbSe₄, which is really a semiconductor, and there it missed measured coefficients by up to 340 μV/K. Our checks add no k-points between the lines that a note describes, so a value can occasionally be off by several times what they show, above all where many bands cross near an edge, as in a supercell."}, "notes": ["Each mass is that of one parabolic band with as many electrons and the same conductivity or Seebeck coefficient. Those are of the electrons alone, and count the undoped crystal's own among them.", "While one sign of carrier conducts, the coefficient depends on how the relaxation time changes with energy, and not on its length. The second set of values has scattering in proportion to the density of states, which in doped crystals missed measurements by more, nearly always falling short, and sometimes had the wrong sign. Among undoped semimetals it had the measured sign in CoSi, NbP, NbAs, TaAs and ScAs, but on r²SCAN's bands not in Fe₂VAl.", "Doping only moves the Fermi level in the static crystal's bands, which is crude at 10²¹ per cm³. Phonon drag and polarons are left out, and whether the crystal can be so doped or so heated isn't calculated."], "caution": "Some of these results are doubtful; see the notes after them.", "structure": {"cell": {"a": 18.078, "b": 4.248, "c": 10.621, "beta": 97.96}, "sites": [["La", "4i", 0.0359, 0, 0.3305], ["La", "4i", 0.1167, 0, 0.9908], ["La", "4i", 0.1806, 0, 0.6483], ["Si", "4i", 0.4116, 0, 0.2229], ["Si", "4i", 0.4356, 0, 0.4491], ["Si", "4i", 0.4814, 0, 0.8886], ["Cl", "4i", 0.2032, 0, 0.3724], ["Cl", "4i", 0.2735, 0, 0.892]], "relaxed_in": "r²SCAN+rVV10", "starting_structure": "a calculated one from the Materials Project"}, "values": {"net_doping_per_cm3": [1e+18, 1e+19, 1e+20, 1e+21], "seebeck_coefficient_microvolt_per_K": {"300 K": [-5, -5, -5, -5], "600 K": [-15, -15, -14, -15], "900 K": [-26, -26, -26, -25]}, "seebeck_coefficient_with_scattering_by_density_of_states_microvolt_per_K": {"300 K": [-22, -22, -22, -12], "600 K": [-29, -29, -28, -13], "900 K": [-25, -25, -24, -14]}, "seebeck_coefficient_by_axis_microvolt_per_K": {"best conducting": {"300 K": [-13, -13, -12, -6], "600 K": [-24, -24, -23, -14], "900 K": [-32, -32, -31, -21]}, "second": {"300 K": [28, 28, 26, -1], "600 K": [19, 19, 17, -24], "900 K": [-8, -8, -10, -43]}, "third": {"300 K": [null, null, null, null], "600 K": [null, null, null, null], "900 K": [null, null, null, null]}}, "conductivity_over_relaxation_time_1e18_per_ohm_m_s": {"300 K": [69, 69, 70, 74], "600 K": [69, 69, 70, 75], "900 K": [69, 69, 69, 76]}, "conductivity_over_relaxation_time_by_axis_1e18_per_ohm_m_s": {"best conducting": {"300 K": [160, 160, 170, 190], "600 K": [160, 160, 170, 180], "900 K": [160, 160, 160, 180]}, "second": {"300 K": [36, 36, 35, 29], "600 K": [38, 38, 37, 36], "900 K": [40, 40, 40, 43]}, "third": {"300 K": [null, null, null, null], "600 K": [null, null, null, null], "900 K": [null, null, null, null]}}, "undoped_seebeck_coefficient_microvolt_per_K": {"300 K": -5, "600 K": -15, "900 K": -26}, "undoped_seebeck_coefficient_with_scattering_by_density_of_states_microvolt_per_K": {"300 K": -22, "600 K": -29, "900 K": -25}, "undoped_seebeck_coefficient_by_axis_microvolt_per_K": {"best conducting": {"300 K": -13, "600 K": -24, "900 K": -32}, "second": {"300 K": 28, "600 K": 19, "900 K": -8}, "third": {"300 K": null, "600 K": null, "900 K": null}}, "undoped_conductivity_over_relaxation_time_1e18_per_ohm_m_s": {"300 K": 69, "600 K": 69, "900 K": 69}, "undoped_conductivity_over_relaxation_time_by_axis_1e18_per_ohm_m_s": {"best conducting": {"300 K": 160, "600 K": 160, "900 K": 160}, "second": {"300 K": 36, "600 K": 38, "900 K": 40}, "third": {"300 K": null, "600 K": null, "900 K": null}}, "undoped_carriers_of_each_sign_per_cm3": {"300 K": 2.7e+21, "600 K": 2.7e+21, "900 K": 2.7e+21}, "fermi_level_above_the_conduction_band_bottom_eV": {"300 K": [0.39, 0.4, 0.4, 0.49], "600 K": [0.4, 0.4, 0.41, 0.49], "900 K": [0.4, 0.4, 0.41, 0.49]}, "conductivity_mass_in_electron_masses": {"300 K": [1.6, 1.6, 1.6, 1.8], "600 K": [1.6, 1.6, 1.6, 1.8], "900 K": [1.6, 1.6, 1.6, 1.7]}, "seebeck_mass_in_electron_masses": {"300 K": [0.47, 0.47, 0.49, 0.61], "600 K": [0.73, 0.73, 0.73, 0.81], "900 K": [0.87, 0.87, 0.87, 0.88]}, "highest_power_factor_over_relaxation_time_1e10_W_per_m_K2_s": {"300 K": null, "600 K": 1.6, "900 K": 4.8}, "doping_at_that_power_factor_per_cm3": {"300 K": null, "600 K": 1e+21, "900 K": 1e+17}, "seebeck_coefficient_at_that_power_factor_microvolt_per_K": {"300 K": null, "600 K": -15, "900 K": -26}, "overlap_of_these_bands_eV": 1.2}, "ground_state": {"method": "r²SCAN+rVV10", "program": "dft", "energy_above_hull_meV_per_atom": 0, "magnetic_order": "none"}, "notes_on_the_results": {"notes": ["The undoped crystal's own electrons and holes change the coefficient by 10 μV/K or more up to 10²¹ per cm³ at 300 K, up to 10²¹ at 600 K and up to 10²¹ at 900 K, and the second set's often at heavier doping and lower temperature too. Those values hang on the overlap, and on giving electrons and holes the same relaxation time. r²SCAN can close a real gap. HSE06 gives these bands no gap.", "The bands have an overlap of 1.20 eV, against an overlap of 1.16 eV without spin–orbit coupling. A narrow gap or an overlap can change much with the method, and these results with it. r²SCAN puts empty f bands too low and filled ones too high, so these results would be unreliable if the narrow f bands of La lay near a band edge, which this calculation doesn't tell.", "Within 0.3 eV of their bottom, the conduction bands have minima at a point near k = (0.35, 0, 0.11) (2 valleys), at a point near k = (0.85, 0, −0.11) (2 valleys, 0.02 eV higher), at a point near k = (0.44, 0, −0.17) (2 valleys, 0.03 eV higher), at the zone-boundary point k = (1, 0, −0.5) (one valley, 0.03 eV higher) and further off at other points. Here k is in the reciprocal axes of the conventional cell. Valleys with a barrier of under 15 meV between them count as one. Where two bands cross, the interpolation can make the crossing look like a valley.", "The sums count the calculated bands' states within 1.2 eV of the band edges, with BoltzTraP2's limit on the Fermi function's argument (fd._FD_XMAX) set to 60. For the second set, our script finds the mean squared velocity at each energy in bins of 0.005 meV, on up to eight randomly shifted k-meshes. Some of the higher conduction bands in that range were left out, which can make the values at 900 K slightly off.", "BoltzTraP2 interpolated the bands from 4,448 k-points that symmetry leaves distinct, and misses further points in and around the overlap by about 1 meV. The crystal's lattice planes lie up to 10.5 Å apart, so each k-point near a band edge was put on a line of 16 across the zone, at right angles to those planes. As a check, the sums were repeated with lines of half as many, and with a Fourier series that is smoother from one line to the next, and on a coarser mesh of the interpolated bands, each time with other random shifts. That changes the given tables of Seebeck coefficients and conductivities by 4% or less, with a coefficient's size taken as at least 86 μV/K and at most 500. Any that it changes by over 5%, or doesn't give, is null, as is an axis's coefficient wherever its conductivity is. So is any mass or power factor that rests on one, or itself changes by over 10%, or whose best doping isn't settled.", "If the real crystal has a gap, even HSE06 may leave it too narrow or closed, since the structure was relaxed without one, which can move the bonds that set it.", "The undoped values hang on the overlap, and the coefficient above all on the assumption that electrons and holes have the same relaxation time.", "The values without an axis are for grains of all orientations side by side. In so low a symmetry the axes are the conductivity's principal ones, which are found anew at each doping and temperature. It can conduct under 5% as well along the third as it does at best, so the coefficient there is of little use, and a few carriers of the other sign can set it.", "The highest power factor is sought among the dopings of 10¹⁷ to 10²¹ per cm³ that give the coefficient the carriers' own sign, and leave the Fermi level within 0.5 eV of the overlap. At 600 and 900 K it is still rising at one of those limits. At 600 and 900 K its coefficient is under 100 μV/K in size, so the carriers' own conduction of heat would leave a poor thermoelectric."]}, "run_times": {"this_property": ["r²SCAN single point (16 atoms, 24 k-points): 10 s on 4 vCPUs (Intel Xeon).", "r²SCAN single point (16 atoms, 240 k-points): 11 s on 16 vCPUs (AMD EPYC).", "r²SCAN single point with band energies (16 atoms, 120 k-points, bands at 168 k-points): 22 s on 16 vCPUs (AMD EPYC).", "r²SCAN+SOC single point with band energies, 5 runs (16 atoms, 144 k-points): from 48 s (bands at 35 k-points) to 3.0 min (bands at 133 k-points) on 16 vCPUs, summing to 9.2 min.", "r²SCAN+SOC single point with band energies, 15 runs (16 atoms, 144 k-points): from 3.7 min to 19 min (both of those: bands at 246 k-points) on 16 vCPUs (Intel Xeon), summing to 1.9 h.", "BoltzTraP2, band interpolation and Boltzmann transport, 3 runs (16 atoms, 23 bands): from 2.5 min (3,029 irreducible k-points) to 5.2 min (4,448 irreducible k-points) on 16 vCPUs, summing to 13 min.", "BoltzTraP2, band interpolation and Boltzmann transport (16 atoms, 23 bands, 4,448 irreducible k-points): 4.1 min on 4 vCPUs (AMD EPYC).", "BoltzTraP2, band interpolation and search for valleys (16 atoms, 23 bands, 768 irreducible k-points): 22 s on 4 vCPUs (AMD EPYC).", "Together these used 37 vCPU-hours."]}}